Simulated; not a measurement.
{"formula": "CoRhPt2", "space_group": "Cmmm", "property": "magnetic moments under pressure", "method": {"name": "r²SCAN, from cells of slightly less and more volume with the shape and atoms relaxed, at 0 K", "program": "dft", "known_error": "In our tests of r²SCAN on three strongly magnetic metals, the net moment's fall with pressure was within 12% of the measured one in two of them, but three times too small in YFe₂, and in 29 crystals whose d ln m/d ln V was 1 or more, another meta-GGA found no magnetic order in half, and typically differed by a factor of two in the rest."}, "notes": ["The values leave out spin–orbit coupling.", "The remaining notes are on the crystal's structure and ground state.", "r²SCAN puts the magnetic metals Cr, Fe and Co too low in energy beside many of their compounds, so one that has been made can seem unstable, most of all where that element is among its competing phases.", "r²SCAN can give a metal moments that are too large, or that the real one lacks, and can choose the wrong order."], "caution": "Some of these results are doubtful; see the notes after them.", "structure": {"cell": {"a": 5.388, "b": 7.7, "c": 2.705}, "sites": [["Co", "2a", 0, 0, 0], ["Rh", "2b", 0.5, 0, 0], ["Pt", "4f", 0.25, 0.25, 0.5]], "relaxed_in": "r²SCAN", "starting_structure": "a calculated one from the Alexandria database"}, "values": {"log_moment_slope_with_log_volume": null, "hydrostatic_bulk_modulus_GPa": null}, "ground_state": {"method": "r²SCAN", "program": "dft", "energy_above_hull_meV_per_atom": 8, "magnetic_order": "ferromagnetic"}, "notes_on_the_results": {"notes": ["Those differ slightly, which adds to the error of any difference between the runs, and can by itself fail a check.", "Under pressure the cell's shape doesn't follow smoothly, so the numbers that follow may be far off, and don't count as results. With 2% less and more volume (steps of 0.02 in ln V), and the shape and atoms relaxed, in the same magnetic order, the pressure changes by +5.58 and −4.88 GPa, which is a bulk modulus of 261 GPa. Each 1% of volume changes a by 0.19%, b by 0.57% and c by 0.24%. The integral of the spin density's size, which is 0.89 μB per atom, changes by −5.54% when squeezed and by +2.16% when stretched. Those make no single slope, as where the spin state changes. The squeezed side alone gives a d ln m/d ln V of 2.77 and the stretched side 1.08, and neither counts as a result.", "Its elastic constants didn't settle whether the structure is mechanically stable, and these results are for it with its symmetry kept."]}, "run_times": {"this_property": ["r²SCAN relaxation in a fixed cell, 6 runs (4 atoms, 3,672 k-points, spin-polarised, 1 step): 19 to 30 s each on 16 vCPUs (AMD EPYC), summing to 2.3 min.", "r²SCAN relaxation in a fixed cell, 2 runs (4 atoms, 3,672 k-points, spin-polarised, 1 step): 45 to 65 s each on 16 vCPUs (AMD EPYC).", "Together these used 67 vCPU-minutes."]}}